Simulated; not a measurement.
{"formula": "Rb3PuF6", "space_group": "P2_1/c", "property": "relaxed structure and formation energy", "method": {"name": "r²SCAN", "program": "dft", "known_error": "On compounds of Pa to Cm in our tests, with or without rVV10, it missed over 50 measured formation enthalpies by 0.07 to 0.08 eV per atom and 147 volumes by 2.2% on average."}, "notes": ["A learned potential took the relaxation's first steps, and DFT finished it. No distortion of lower symmetry was looked for, except any that an order of spins or orbitals brings, so the crystal may be unstable against one.", "The values with spin–orbit coupling rest on a further run, with no atom moved and the spins started along c. All the others leave it out. With Pa to Cm we haven't tested the coupling's effect on the formation energy against measurement, and it can differ much between functionals and between programs.", "The hull is built from a list of measured and predicted phases of these elements, in the same method. Most of those were relaxed by a learned potential and then loosely by DFT, which in a few left the potential's cell as it was.", "In our tests the cohesive energies of Th to Cm missed by up to 1 eV per atom.", "The density takes Pu's mass number as 244.", "A label such as Rb1 counts that element's sites, in the structure's order.", "The formation energy is relative to bcc Rb, distorted δ-Pu (not its usual form, antiferromagnetic in r²SCAN, unlike the real metal) and F₂ molecules.", "A partly filled 5f shell has several states in r²SCAN, and a calculation can end in one that is up to 0.1 eV per atom above the lowest, with another gap and another ranking of the magnetic orders.", "The moments on plutonium are the spins alone, without the orbital moment, which opposes the spin and is usually as large or larger. The real moments on plutonium, and their order, may be quite different, or they may vanish. With five 5f electrons plutonium's real moment is about 1 μB at most, and with six it is zero, so a larger spin here doesn't mean a larger real moment.", "Plutonium has no stable isotope, so this crystal is radioactive.", "With spin–orbit coupling a gap in r²SCAN is usually too narrow, so it needn't be nearer the real one than the gap without.", "r²SCAN can choose the wrong magnetic order, or give one to a crystal that really has none."], "caution": "Some of these results are doubtful; see the notes after them.", "structure": {"cell": {"a": 6.669, "b": 6.916, "c": 11.539, "beta": 124.72}, "sites": [["Rb", "2a", 0, 0, 0], ["Rb", "4e", 0.226, 0.0526, 0.7479], ["Pu", "2d", 0.5, 0, 0.5], ["F", "4e", 0.1732, 0.1854, 0.4406], ["F", "4e", 0.2489, 0.7369, 0.4255], ["F", "4e", 0.3998, 0.0652, 0.2757]], "relaxed_in": "r²SCAN", "before_relaxation": {"source": "a calculated one from the Alexandria database", "space_group": "P2_1/c", "cell": {"a": 6.755, "b": 6.984, "c": 11.729, "beta": 124.76}, "sites": [["Rb", "2a", 0, 0, 0], ["Rb", "4e", 0.2286, 0.049, 0.7483], ["Pu", "2d", 0.5, 0, 0.5], ["F", "4e", 0.1752, 0.1861, 0.4408], ["F", "4e", 0.2513, 0.7374, 0.4272], ["F", "4e", 0.3993, 0.0637, 0.2791]]}}, "values": {"formation_energy_eV_per_atom": -3.4, "energy_above_hull_meV_per_atom": 30, "cohesive_energy_eV_per_atom": 4.48, "band_gap_eV": 1.4, "gap_is_direct": true, "least_direct_gap_eV": 1.4, "density_g_per_cm3": 4.67, "volume_Å3_per_atom": 21.87, "magnetic_order": "ferromagnetic", "kind_of_order_is_decided_in_this_method": false, "net_moment_μB_per_formula_unit": 5.0, "formation_energy_with_spin_orbit_eV_per_atom": -3.387, "band_gap_with_spin_orbit_eV": 1.23, "dimensions_of_bonding": 3, "is_polar": false, "nearest_neighbours_Å": {"Pu–F": 2.27, "Rb–F": 2.73}, "neighbours": {"Rb1": "6 F (2 at 2.73 and 4 at 2.79 Å) [RbF₆ octahedron, angles 84 to 96°]", "Rb2": "8 F (6 at 2.78 to 3.04 and 2 at 3.48 to 3.61 Å) [1 more F at 4.11 Å]", "Pu": "6 F (2 at 2.27, 2 at 2.28 and 2 at 2.32 Å) [PuF₆ octahedron, angles 86 to 94°]", "F1": "1 Pu at 2.27 Å and 4 Rb (3 at 2.73 to 3.04 and 1 at 3.48 Å)", "F2": "1 Pu at 2.28 Å and 4 Rb (3 at 2.79 to 2.99 and 1 at 3.61 Å)", "F3": "1 Pu at 2.32 Å and 3 Rb (1 at 2.78, 1 at 2.79 and 1 at 2.83 Å)"}, "shortest_distances_of_other_pairs_Å": {"Rb–Rb": 3.89, "Rb–Pu": 3.91}, "lowest_mixture_of_other_formulas": [{"formula": "Rb2PuF5", "space_group": "Pnma", "share_of_atoms": 0.8, "formation_energy_eV_per_atom": -3.571, "structure_is_from": "Alexandria"}, {"formula": "RbF", "space_group": "Fm-3m", "share_of_atoms": 0.2, "formation_energy_eV_per_atom": -2.87, "structure_is_from": "the Materials Project"}], "energy_above_that_mixture_meV_per_atom": 30}, "notes_on_the_results": {"notes": ["The lowest orders that were compared lie within 1 meV per magnetic atom of each other, so in this method the crystal would order only below about 10 K, if at all, unless other pairs of spins couple more strongly.", "Learned potentials relaxed some other structures of this formula and put them higher, and DFT didn't calculate them. The nearest is in space group Fm-3m, and is estimated to lie about 85 meV per atom higher.", "The relaxed crystal is itself among the listed phases, one from Alexandria.", "The magnetic order is undecided, since the lowest states are too close to rank with confidence.", "The band gap is direct, at the zone-boundary point k = (0.5, 0, 0). Both edges of the gap belong to the majority spin. The valence bands are as high at Γ, to within 0.01 eV. r²SCAN puts the filled 5f levels of plutonium too high and the empty ones too low, so the real gap may be much wider than r²SCAN's, as it was by 1.5 to 2 eV in our tests of three dioxides. Here k is in the reciprocal axes of the conventional cell.", "A run with spin–orbit coupling can settle in several states, so it was started both afresh and from the saved density of a run without the coupling. The start from the density gives the values with the coupling, since it ended 23 meV per Pu atom below the fresh start, which had a gap of 1.11 eV. These starts can't rule out a still lower state. Each run that read the density was on the DFT code, and its time includes a repeat of the run that saved it."]}, "run_times": {"relaxation_and_ground_state": ["The learned potential PET-OMat, first guess at the structure, which DFT may not use (20 atoms): 9 s on 4 vCPUs (Intel Xeon).", "r²SCAN single point, 3 runs (20 atoms, spin-polarised): from 37 s (18 k-points, light settings) to 3.0 min (24 k-points) on 4 vCPUs, summing to 4.4 min.", "r²SCAN single point, 11 runs (spin-polarised): from 18 s (20 atoms, 18 k-points, light settings) to 2.5 min (40 atoms, 50 k-points) on 16 vCPUs, summing to 8.3 min.", "r²SCAN relaxation (20 atoms, 24 k-points, spin-polarised, 5 steps): 79 s on 16 vCPUs (AMD EPYC).", "r²SCAN single point with band energies, 3 runs (20 atoms, spin-polarised): from 25 s (18 k-points, bands at 17 k-points) to 1.9 min (100 k-points, bands at 65 k-points) on 16 vCPUs, summing to 3.2 min.", "r²SCAN+SOC single point with band energies, 2 runs (20 atoms, 18 k-points): 2.6 min (bands at 17 k-points) and 12 min (with a search for the band edges over many further k-points) on 16 vCPUs (AMD EPYC).", "r²SCAN+SOC single point with band energies, 2 runs (20 atoms, 18 k-points): 12 min (bands at 17 k-points) and 60 min (with a search for the band edges over many further k-points) on 4 vCPUs (Intel Xeon).", "Together these used 13 vCPU-hours."]}}